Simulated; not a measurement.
{"formula": "AgAuF4", "space_group": "I4/mcm", "property": "doping limits", "method": {"name": "r²SCAN supercells of the charged native defects, at one k-point, corrected for their size, and set against HSE06's band edges", "program": "VASP 6.6.1, with our DFT code for the band edges and the permittivity, and pydefect 0.10.1 for the correction", "known_error": "Where two crystals' limits differed by 0.75 eV or more, the one with the lower value had reached the higher measured carrier density in 26 of 26 p-type pairs, mostly against three oxides, and 36 of 47 n-type ones, and in wide gaps the limits can be too hopeful by 0.7 eV or more."}, "notes": ["The limits are from vacancies of Ag, Au and F; the vacancy of a whole AuF₄ ion; interstitial Ag, Au and F; the antisites F on Ag, F on Au, Ag on F, Au on F, Au on Ag and Ag on Au. Net charges are in brackets, with any spin. With its electrons paired, each is taken at its usual charges, or, if it has none, at growing charges of both signs, up to one that is too great for it, and beyond 4 only as far as its ions' full charges lead. Unpaired electrons are tried where one of those states has a level for them. A listed state needn't be the defect's stable one anywhere in the gap, and at a high charge may include carriers that the host traps beside it. No molecular ion was calculated as an interstitial. The supercell has 60 atoms, and its images lie 10.5 Å apart. There, at one mean-value k-point, away from Γ, VASP relaxed 67 defect structures with PBEsol, and then, with r²SCAN, each defect's best at each charge that it held. A relaxation stops, often at its first step in the second functional, once it is predicted to gain under 4 meV more in the first or 8 meV in the second, and that gain is counted. One that runs out of steps may have up to 50 meV left. The size correction (after Kumagai and Oba) uses a static permittivity of 5.6 to 6.9 by axis.", "A limit is the Fermi level at which the first of these native defects costs nothing, and says nothing of whether a dopant dissolves or is shallow. The growth may be as rich in F as the element is at 0 K, and isn't limited by the hot gas.", "The remaining notes are on the crystal's structure and ground state.", "r²SCAN puts Cu's and Ag's filled d levels too high, so such a compound's gap is typically 1 to 2 eV too narrow, and can close."], "structure": {"cell": {"a": 5.731, "c": 10.746}, "sites": [["Ag", "4a", 0, 0, 0.25], ["Au", "4d", 0, 0.5, 0], ["F", "16l", 0.1709, 0.6709, 0.1277]], "relaxed_in": "r²SCAN", "starting_structure": "a measured one from the Crystallography Open Database"}, "values": {"host_band_gap_eV": 2.67, "p_type_limit_above_valence_band_eV": -1.19, "n_type_limit_below_conduction_band_eV": 0.54, "growth_for_these_limits": "the best for each doping", "are_only_lower_bounds": true}, "ground_state": {"method": "r²SCAN", "program": "our DFT code", "energy_above_hull_meV_per_atom": 0, "magnetic_order": "none"}, "notes_on_the_results": {"notes": ["Aligned by the mean electrostatic potential, HSE06's valence-band top lies 0.91 eV below r²SCAN's, and its conduction-band bottom 0.59 eV above r²SCAN's, whose gap is 1.17 eV with the supercell's settings. These values leave out spin–orbit coupling, which narrows the ground state's gap by 0.03 eV. In compounds of Au, HSE06's gap may err either way, and the limits with it, which we haven't checked. The chemical potentials are bounded by the crystal's competing phases, calculated in our DFT code with r²SCAN at 0 K. Any lower form of its own formula is ignored.", "p-type limit: −1.19 eV, counted from the valence-band top into the gap, and so inside the band. Only with the Fermi level there would interstitial Ag (+) cost nothing. This is in the growth that favours p-type doping most, with chemical potentials, counted from the elements at 0 K, of −1.82 eV for Ag, −1.56 eV for Au and −1.09 eV for F, in equilibrium with solid AgAuF₅ (structure by analogy) and solid AgAu₂F₈ from the Materials Project.", "In that growth, with the Fermi level at the valence-band top, the formation energies, in the order in which the donors would pin it, are 1.19 eV for interstitial Ag (+), 1.32 eV for the AuF₄ vacancy (+), 1.44 eV for the F vacancy (+), 4.49 eV for Ag on F (2+), 2.56 eV for interstitial Au (+), 2.85 eV for Ag on F (+, spin 1/2) and 4.14 eV for Au on F (+, spin 1/2). Where a defect costs more at a greater charge, by these energies it never takes that charge with the Fermi level in the gap. Interstitial Ag (+) has 8 F at 2.59 Å, 2 Ag at 2.85 Å and 4 Au at 2.94 Å.", "n-type limit: 0.54 eV, counted from the conduction-band bottom into the gap. With the Fermi level there, the Ag vacancy (−) and Ag on Au (−, spin 1/2) cost nothing. This is in the growth that favours n-type doping most, with chemical potentials, counted from the elements at 0 K, of −0.75 eV for Ag, 0.00 eV for Au and −1.75 eV for F, in equilibrium with elemental Au.", "In that growth, with the Fermi level at the conduction-band bottom, the formation energies, in the order in which the acceptors would pin it, are −0.54 eV for the Ag vacancy (−), −0.54 eV for Ag on Au (−, spin 1/2), −0.16 eV for interstitial F (−), −0.31 eV for Ag on Au (2−), 0.43 eV for the F vacancy (2−, spin 1/2), 0.39 eV for the F vacancy (−), 1.27 eV for the Au vacancy (3−), 1.27 eV for the Au vacancy (2−, spin 1/2), 2.64 eV for F on Au (4−), 2.13 eV for F on Ag (2−), 3.58 eV for F on Au (3−, spin 1/2), 3.59 eV for F on Au (2−, spin 1) and 4.22 eV for F on Au (−, spin 3/2). Where a defect costs more at a greater charge, by these energies it never takes that charge with the Fermi level in the gap. For a lower form of F on Ag (2−), a lower form of F on Au (2−, spin 1) and a lower form of F on Au (4−) there is only a rough estimate from PBEsol, by which each would pin the Fermi level later. Around the Ag vacancy (−), its 8 nearest F (at first 2.50 Å away) move about 0.2 Å outwards.", "Interstitial F (+), interstitial Au (3+), interstitial Au (2+), F on Ag (2+), F on Ag (+), F on Au (2+), F on Au (+), Ag on F (4+), Ag on F (3+), Au on F (2+), Au on Ag (2+), Au on Ag (+) and F on Ag (−) are left out, since each doesn't hold that charge here, and takes electrons from the valence band or from distant atoms. Ag on F (4−), Ag on F (3−), Ag on Au (3−), Au on F (2−) and Au on F (−) are left out, since each doesn't hold that charge here, and gives electrons to the conduction band or to distant atoms. F on Ag (4−) and Ag on F (2−) are left out, since each gave no energy, so a limit may in truth lie deeper in the gap. Whether a defect holds a charge was tested only in PBEsol or r²SCAN, so a state that is left out might be held with the Fermi level between r²SCAN's band edge and HSE06's. Both limits lie beyond r²SCAN's own band edges, so such a state could pin the Fermi level sooner. One of the runs for Au on F (2−) gave no usable energy, so a cheaper form may have been missed. A hole or an electron in a wide orbital that is made of a band's own states is taken to move with that band's edge from r²SCAN to HSE06. The formation energies above include that change, which is 1.82 eV for Ag on F (2+) and 0.91 eV for Au on F (+, spin 1/2). Far inside a band, a charge state that wasn't calculated can form first. So may one that the defect doesn't hold at the band's edge. Such a limit can therefore be too hopeful, by up to about 1 eV."]}, "run_times": {"this_property": ["Our DFT code, r²SCAN single point, 2 runs (12 atoms): 8 s (75 k-points) and 9 s (245 k-points) on 4 vCPUs (AMD EPYC).", "Our DFT code, HSE06 single point with band energies (12 atoms, 5×5×5 k-mesh, bands at 1 k-point): 54 s on 16 vCPUs (AMD EPYC).", "Our DFT code, r²SCAN single point with band energies (12 atoms, 5×5×5 k-mesh, bands at 4 k-points): 8 s on 4 vCPUs (AMD EPYC).", "Our DFT code, r²SCAN DFPT Γ-point phonons, permittivity and Born charges with their ground state (12 atoms, 147 k-points, further k-points of its own for the field's response): 42 s on 16 vCPUs (AMD EPYC).", "pydefect, finite-size charge corrections, 88 runs: 2 to 4 s each on 4 vCPUs, summing to 4.2 min.", "Its runs, timed or not, include those on the perfect crystal, and any on an element, but not those behind its hull of competing phases."]}}